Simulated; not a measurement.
{"formula": "MoMn2Pd9", "space_group": "P4/mmm", "property": "orbital make-up of the electronic states", "method": {"name": "r²SCAN, with Löwdin's projections of the states", "program": "our DFT code", "known_error": "In our tests on 61 crystals, our DFT code and VASP agreed within 0.05 eV on a centre and 1 point on a share nine times in ten, but another choice of orbitals often changes a share by 10 to 60% of itself, and typically moves a centre by 0.1 eV, or by 0.3 for an early metal's d and 0.7 for a metal's p."}, "notes": ["Our DFT code projects the states on free atoms' orbitals, made orthogonal by Löwdin's method, and our own script averages over energy, so counts and shares are approximate.", "A shell's centre is the mean energy of the middle 80% of its filled states, over all its element's atoms, and its marks are the means around their 10% and 90% points. Its count includes its share of the bonds, so a formally empty shell has one too.", "Energies are from the Fermi level, and states are counted down to −12 eV, or −17 for Mo 4d. A shell may have gaps between its marks, so its centre is a mean and needn't be a level. Weight in a distant band can pull a mark far out, and the centre too.", "Densities of states are of both spins, and are converged to about 5%, except beside narrow peaks and in dips. Those at the Fermi level are averaged over about 0.1 eV, so beside a steep edge they take in its tail.", "The rest of the states lies in shells that aren't named, such as most elements' outer s, or in no orbital, as between the atoms. Most metals' empty p shells aren't projected on, so their neighbours' counts and shares take in part of that weight.", "The remaining notes are on the crystal's structure and ground state.", "r²SCAN can give a metal moments that are too large, or that the real one lacks, and can choose the wrong order."], "caution": "The crystal's structure or ground state is in some doubt; see the notes after the results.", "structure": {"cell": {"a": 3.888, "c": 11.813}, "sites": [["Mo", "1a", 0, 0, 0], ["Mn", "2g", 0, 0, 0.3373], ["Pd", "1c", 0.5, 0.5, 0], ["Pd", "2e", 0, 0.5, 0.5], ["Pd", "2h", 0.5, 0.5, 0.3306], ["Pd", "4i", 0, 0.5, 0.1615]], "relaxed_in": "r²SCAN", "starting_structure": "a calculated one from the Alexandria database"}, "values": {"filled_shells": {"Mo 4d": {"electrons_per_atom": 5.0, "centre_eV": -3.12, "lower_mark_eV": -5.5, "upper_mark_eV": -0.4}, "Mn 3d": {"electrons_per_atom": 5.4, "centre_eV": -2.95, "lower_mark_eV": -4.6, "upper_mark_eV": -1.1}, "Pd 4d": {"electrons_per_atom": 9.3, "centre_eV": -2.92, "lower_mark_eV": -5.0, "upper_mark_eV": -0.9}}, "states_at_the_fermi_level_per_eV_per_atom": 0.6, "mean_states_per_eV_per_atom_in_ranges_from_the_fermi_level": {"−1.5 to 0 eV": 1.21, "−0.3 to 0 eV": 0.9, "0 to 0.3 eV": 0.5, "0 to 1.5 eV": 0.56}, "shares_at_the_fermi_level_percent": {"Pd 4d": 61, "Mo 4d": 19, "Mn 3d": 4, "the rest": 15}, "states_at_the_fermi_level_per_eV_per_atom_of_its_element": {"Mo 4d": 1.39, "Mn 3d": 0.16, "Pd 4d": 0.49}}, "ground_state": {"method": "r²SCAN", "program": "our DFT code", "energy_above_hull_meV_per_atom": 11, "magnetic_order": "antiferromagnetic", "kind_of_order_is_decided_in_this_method": false}, "notes_on_the_results": {"notes": ["Within 1.5 eV of the Fermi level the density of states, per eV and atom and averaged over about 0.1 eV, is highest (1.63) at −1.40 eV. Within 1.5 eV of the Fermi level it is lowest (0.42) at +1.20 eV.", "The remaining notes are on the crystal's structure and ground state.", "The magnetic order is undecided, since the lowest states are too close to rank with confidence."]}, "run_times": {"this_property": ["Our DFT code, r²SCAN single point with density of states (24 atoms, 243 k-points, 867-point k-mesh for the density of states, spin-polarised): 96 s on 16 vCPUs (AMD EPYC)."]}}